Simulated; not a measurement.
{"formula": "Sc2RuInC", "space_group": "P4/mmm", "property": "electric field gradients and quadrupole couplings", "method": {"name": "r²SCAN", "program": "dft", "known_error": "In our tests on 74 crystals, 83 quadrupole couplings of various elements lay typically 10% from the measured ones, and within 25% four times in five, though small ones can be far off."}, "notes": ["The gradients are for atoms at rest. Vzz is the tensor's principal value of largest size. A coupling is the size of eQVzz/h, for the isotope's tabulated quadrupole moment Q (Stone, IAEA, INDC(NDS)-0833, 2021).", "Spin–orbit coupling is left out, which can move the gradients at and beside In. In our tests it moved some heavy elements' by next to nothing, and Bi's in Bi₂Se₃ by over half."], "caution": "Some of these results are doubtful; see the notes after them.", "structure": {"cell": {"a": 4.587, "c": 3.951}, "sites": [["Sc", "2e", 0, 0.5, 0.5], ["Ru", "1a", 0, 0, 0], ["In", "1c", 0.5, 0.5, 0], ["C", "1b", 0, 0, 0.5]], "relaxed_in": "r²SCAN", "starting_structure": "a calculated one from the Alexandria database"}, "values": {"sites": {"Sc": {"Vzz_1e21_V_per_m2": -7.19, "asymmetry": 0.58, "isotope": "45Sc", "quadrupole_coupling_size_MHz": 38.3, "highest_NQR_line_MHz": 7.91}, "Ru": {"Vzz_1e21_V_per_m2": -18.3, "asymmetry": 0.0, "isotope": "101Ru", "quadrupole_coupling_size_MHz": 204, "highest_NQR_line_MHz": 61.1}, "In": {"Vzz_1e21_V_per_m2": -9.07, "asymmetry": 0.0, "Vzz_axis": "along c", "isotope": "115In", "quadrupole_coupling_size_MHz": 169, "highest_NQR_line_MHz": 28.2}, "C": {"Vzz_1e21_V_per_m2": -2.22, "asymmetry": 0.0}}}, "ground_state": {"method": "r²SCAN", "program": "dft", "energy_above_hull_meV_per_atom": 12, "magnetic_order": "none"}, "notes_on_the_results": {"notes": ["By Löwdin's projections, In's p orbital along the axis of Vzz holds 0.93 electrons, and the two across it 0.84 each on average. These counts move charge from anions to cations, so they compare only between sites with like neighbours, and to about 0.03 electron. In our tests an imbalance of under 0.2 electron followed the gradient poorly.", "At Sc, Ru and C, a coarser mesh of k-points may change the gradient by up to a quarter, or by 0.04 × 10²¹ V/m² where it is small."]}, "run_times": {"this_property": ["r²SCAN single point with electric field gradients, 2 runs (5 atoms): 16 s (2,156 k-points) and 28 s (4,536 k-points) on 4 vCPUs (AMD EPYC).", "r²SCAN single point (5 atoms, 1,024 k-points): 11 s on 4 vCPUs (AMD EPYC).", "Together these used 3.7 vCPU-minutes."]}}